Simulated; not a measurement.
{"formula": "Zr(SO4)2", "space_group": "Pnma", "property": "phonon spectrum", "method": {"name": "harmonic phonons by finite displacements in r²SCAN", "program": "The DFT code for the forces and phonopy 4.13 for the interpolation, with our own scripts for the force constants and sums", "known_error": "In our tests of r²SCAN on insulators without moments, the highest optical frequency at Γ, without any longitudinal shift, was typically 1.3% from the measured one (91 crystals) and the entropy at 298 K 1.2% (62), with nine in ten within about 6 and 4%, but one soft polar mode was 30% too low."}, "notes": ["The force constants are from frozen waves at 8 distinct wavevectors, on a superlattice that is at least 10 Å across.", "The LO–TO splitting is from Born charges and ε∞ found by perturbation theory with r²SCAN.", "The optical frequencies at Γ are without the shift of the longitudinal modes.", "The sums over the modes are given whether or not the crystal survives to each temperature, and leave out anharmonicity and thermal expansion.", "An instability between the calculated wavevectors could be missed, as could a weak one to a uniform strain.", "The Debye temperature is that of a Debye spectrum with the same mean frequency, and can lie far from the usual one, which rests on the sound waves.", "The dispersion's lines are in the reciprocal axes of the conventional cell, and run from Γ up to the wave that doubles the primitive cell. A point with * is interpolated, which is least sure for the lowest branches, and can make a real mode imaginary. At ζ = 0 the longitudinal modes have their shift for that direction. Only the lowest and the highest modes are listed, and … stands for the rest.", "Wavevectors q are in the reciprocal axes of the conventional cell.", "The remaining notes are on the crystal's structure and ground state.", "The gap in r²SCAN is typically 20 to 30% too narrow, by our tests."], "structure": {"cell": {"a": 8.628, "b": 5.472, "c": 10.974}, "sites": [["Zr", "4c", 0.2448, 0.25, 0.1038], ["S", "4c", 0.1469, 0.25, 0.4075], ["S", "4c", 0.4989, 0.25, 0.6553], ["O", "4c", 0.0693, 0.25, 0.9675], ["O", "4c", 0.1081, 0.25, 0.747], ["O", "4c", 0.2613, 0.25, 0.3081], ["O", "4c", 0.4879, 0.25, 0.1428], ["O", "8d", 0.1052, 0.5334, 0.1622], ["O", "8d", 0.1672, 0.0297, 0.4825]], "relaxed_in": "r²SCAN", "starting_structure": "a calculated one from the Materials Project"}, "values": {"has_imaginary_modes": false, "highest_frequency_cm-1": 1359, "optical_frequencies_at_gamma_cm-1": [44, 48, 62, 82, 83, 85, 89, 93, 97, 102, 111, 113, 123, 130, 143, 149, 151, 151, 164, 172, 177, 183, 187, 190, 197, 199, 199, 203, 204, 211, 213, 218, 219, 225, 230, 232, 233, 236, 239, 244, 248, 250, 250, 254, 256, 263, 265, 265, 267, 289, 289, 292, 310, 312, 323, 326, 328, 419, 420, 422, 424, 429, 434, 439, 442, 448, 448, 451, 452, 453, 459, 474, 477, 576, 576, 580, 583, 599, 601, 605, 606, 614, 616, 617, 619, 619, 629, 630, 633, 635, 636, 636, 638, 642, 644, 647, 648, 993, 994, 994, 996, 1029, 1034, 1049, 1050, 1052, 1058, 1060, 1069, 1073, 1073, 1075, 1080, 1083, 1088, 1097, 1097, 1098, 1106, 1108, 1113, 1126, 1178, 1218, 1264, 1309, 1318, 1328, 1358], "highest_longitudinal_frequency_at_gamma_cm-1": 1359, "frequencies_at_zone_boundary_cm-1": {"q = (0, 0, 1/2)": [37, 37, 56, 56, 57, 57, 76, 76, 87, 87, 92, 92, 107, 107, 118, 118, 121, 121, 150, 150, 168, 168, 171, 171, 186, 186, 198, 198, 200, 200, 204, 204, 210, 210, 215, 215, 230, 230, 231, 231, 238, 238, 247, 247, 250, 250, 256, 256, 270, 270, 285, 285, 286, 286, 309, 309, 324, 324, 345, 345, 420, 420, 425, 425, 429, 429, 439, 439, 450, 450, 452, 452, 456, 456, 475, 475, 577, 577, 582, 582, 602, 602, 606, 606, 615, 615, 618, 618, 620, 620, 634, 634, 639, 639, 639, 639, 643, 643, 646, 646, 993, 993, 995, 995, 1031, 1031, 1051, 1051, 1053, 1053, 1063, 1063, 1071, 1071, 1086, 1086, 1089, 1089, 1097, 1097, 1102, 1102, 1107, 1107, 1171, 1171, 1271, 1271, 1314, 1314, 1358, 1358], "q = (1/2, 0, 0)": [46, 46, 62, 62, 63, 63, 65, 65, 82, 82, 105, 105, 113, 113, 120, 120, 125, 125, 138, 138, 151, 151, 160, 160, 171, 171, 191, 191, 200, 200, 208, 208, 212, 212, 223, 223, 233, 233, 237, 237, 241, 241, 249, 249, 263, 263, 264, 264, 270, 270, 278, 278, 281, 281, 298, 298, 330, 330, 352, 352, 420, 420, 422, 422, 429, 429, 440, 440, 446, 446, 456, 456, 461, 461, 472, 472, 582, 582, 582, 582, 598, 598, 605, 605, 614, 614, 620, 620, 627, 627, 633, 633, 633, 633, 639, 639, 640, 640, 646, 646, 994, 994, 995, 995, 1033, 1033, 1044, 1044, 1059, 1059, 1070, 1070, 1076, 1076, 1079, 1079, 1092, 1092, 1098, 1098, 1106, 1106, 1119, 1119, 1199, 1199, 1235, 1235, 1327, 1327, 1346, 1346], "q = (1/2, 0, 1/2)": [48, 48, 60, 60, 62, 62, 76, 76, 94, 94, 95, 95, 111, 111, 113, 113, 120, 120, 151, 151, 153, 153, 162, 162, 172, 172, 192, 192, 196, 196, 197, 197, 216, 216, 224, 224, 234, 234, 235, 235, 236, 236, 252, 252, 257, 257, 262, 262, 271, 271, 280, 280, 289, 289, 293, 293, 342, 342, 346, 346, 421, 421, 426, 426, 426, 426, 437, 437, 449, 449, 456, 456, 460, 460, 472, 472, 581, 581, 582, 582, 597, 597, 605, 605, 615, 615, 619, 619, 628, 628, 633, 633, 635, 635, 639, 639, 642, 642, 644, 644, 994, 994, 995, 995, 1032, 1032, 1046, 1046, 1059, 1059, 1066, 1066, 1084, 1084, 1084, 1084, 1092, 1092, 1098, 1098, 1099, 1099, 1106, 1106, 1207, 1207, 1226, 1226, 1335, 1335, 1344, 1344], "q = (0, 1/2, 0)": [53, 53, 62, 62, 94, 94, 102, 102, 109, 109, 133, 133, 139, 139, 147, 147, 149, 149, 155, 155, 155, 155, 171, 171, 182, 182, 186, 186, 193, 193, 200, 200, 204, 204, 219, 219, 224, 224, 225, 225, 243, 243, 245, 245, 254, 254, 257, 257, 268, 268, 291, 291, 296, 296, 303, 303, 307, 307, 318, 318, 417, 417, 419, 419, 435, 435, 437, 437, 450, 450, 454, 454, 462, 462, 464, 464, 580, 580, 584, 584, 591, 591, 598, 598, 614, 614, 621, 621, 625, 625, 631, 631, 634, 634, 641, 641, 645, 645, 650, 650, 1012, 1012, 1012, 1012, 1046, 1046, 1050, 1050, 1054, 1054, 1058, 1058, 1073, 1073, 1077, 1077, 1083, 1083, 1088, 1088, 1114, 1114, 1125, 1125, 1244, 1244, 1265, 1265, 1305, 1305, 1315, 1315], "q = (0, 1/2, 1/2)": [55, 55, 63, 63, 76, 76, 105, 105, 121, 121, 129, 129, 143, 143, 147, 147, 147, 147, 157, 157, 160, 160, 164, 164, 181, 181, 185, 185, 201, 201, 202, 202, 207, 207, 208, 208, 227, 227, 232, 232, 234, 234, 244, 244, 255, 255, 260, 260, 267, 267, 283, 283, 300, 300, 305, 305, 311, 311, 317, 317, 417, 417, 422, 422, 430, 430, 436, 436, 453, 453, 455, 455, 461, 461, 464, 464, 581, 581, 583, 583, 591, 591, 598, 598, 615, 615, 620, 620, 628, 628, 630, 630, 634, 634, 639, 639, 647, 647, 650, 650, 1010, 1010, 1015, 1015, 1048, 1048, 1049, 1049, 1054, 1054, 1054, 1054, 1073, 1073, 1078, 1078, 1082, 1082, 1094, 1094, 1113, 1113, 1122, 1122, 1247, 1247, 1262, 1262, 1302, 1302, 1318, 1318], "q = (1/2, 1/2, 0)": [60, 60, 60, 60, 96, 96, 96, 96, 111, 111, 111, 111, 142, 142, 142, 142, 146, 146, 146, 146, 170, 170, 170, 170, 190, 190, 190, 190, 199, 199, 199, 199, 217, 217, 217, 217, 231, 231, 231, 231, 242, 242, 242, 242, 255, 255, 255, 255, 264, 264, 264, 264, 294, 294, 294, 294, 322, 322, 322, 322, 415, 415, 415, 415, 444, 444, 444, 444, 451, 451, 451, 451, 460, 460, 460, 460, 582, 582, 582, 582, 595, 595, 595, 595, 617, 617, 617, 617, 629, 629, 629, 629, 638, 638, 638, 638, 646, 646, 646, 646, 1010, 1010, 1010, 1010, 1051, 1051, 1051, 1051, 1055, 1055, 1055, 1055, 1076, 1076, 1076, 1076, 1083, 1083, 1083, 1083, 1119, 1119, 1119, 1119, 1255, 1255, 1255, 1255, 1310, 1310, 1310, 1310], "q = (1/2, 1/2, 1/2)": [60, 60, 60, 60, 99, 99, 99, 99, 106, 106, 106, 106, 134, 134, 134, 134, 163, 163, 163, 163, 171, 171, 171, 171, 183, 183, 183, 183, 194, 194, 194, 194, 211, 211, 211, 211, 233, 233, 233, 233, 244, 244, 244, 244, 254, 254, 254, 254, 271, 271, 271, 271, 294, 294, 294, 294, 320, 320, 320, 320, 415, 415, 415, 415, 442, 442, 442, 442, 451, 451, 451, 451, 461, 461, 461, 461, 582, 582, 582, 582, 596, 596, 596, 596, 617, 617, 617, 617, 630, 630, 630, 630, 636, 636, 636, 636, 647, 647, 647, 647, 1010, 1010, 1010, 1010, 1049, 1049, 1049, 1049, 1056, 1056, 1056, 1056, 1074, 1074, 1074, 1074, 1086, 1086, 1086, 1086, 1117, 1117, 1117, 1117, 1256, 1256, 1256, 1256, 1310, 1310, 1310, 1310]}, "dispersion_cm-1": {"(ζ, 0, 0)": {"ζ = 0": [0, 0, 0, 44, 48, 62, 82, 83, 85, 89, 93, 97, 102, 111, 113, 123, 130, "…", 1286, 1309, 1328, 1335, 1358], "ζ = 1/4*": [29, 37, 45, 54, 54, 63, 72, 76, 80, 91, 97, 100, 106, 110, 114, "…", 1264, 1322, 1328, 1337, 1354], "ζ = 1/2": [46, 46, 62, 62, 63, 63, 65, 65, 82, 82, 105, 105, 113, 113, 120, 120, 125, 125, 138, 138, 151, 151, 160, 160, 171, 171, 191, 191, 200, 200, "…", 1119, 1119, 1199, 1199, 1235, 1235, 1327, 1327, 1346, 1346]}, "(0, ζ, 0)": {"ζ = 0": [0, 0, 0, 44, 48, 62, 82, 83, 85, 89, 93, 97, 102, 111, 113, 123, 130, "…", 1264, 1309, 1318, 1328, 1358], "ζ = 1/4*": [42, 46, 62, 70, 71, 72, 89, 92, 100, 106, 109, 117, 120, 121, 127, "…", 1266, 1307, 1311, 1316, 1342], "ζ = 1/2": [53, 53, 62, 62, 94, 94, 102, 102, 109, 109, 133, 133, 139, 139, 147, 147, 149, 149, 155, 155, 155, 155, 171, 171, 182, 182, 187, 187, 193, 193, "…", 1125, 1125, 1244, 1244, 1265, 1265, 1305, 1305, 1315, 1315]}, "(0, 0, ζ)": {"ζ = 0": [0, 0, 0, 44, 48, 62, 82, 83, 85, 89, 93, 97, 102, 111, 113, 123, 130, "…", 1278, 1309, 1318, 1358, 1359], "ζ = 1/4*": [22, 30, 43, 43, 51, 60, 80, 81, 82, 89, 93, 98, 101, 110, 114, "…", 1276, 1310, 1317, 1358, 1359], "ζ = 1/2": [37, 37, 56, 56, 57, 57, 76, 76, 87, 87, 92, 92, 107, 107, 118, 118, 121, 121, 150, 150, 168, 168, 171, 171, 186, 186, 198, 198, 200, 200, "…", 1107, 1107, 1171, 1171, 1271, 1271, 1314, 1314, 1358, 1358]}}, "density_of_states": {"bin_width_cm-1": 100, "percent_of_modes": [7, 16, 19, 4, 12, 5, 13, 0, 0, 1, 14, 3, 3, 3]}, "mean_frequency_cm-1": 525, "mean_frequency_by_element_cm-1": {"Zr": 219, "S": 702, "O": 519}, "debye_temperature_of_the_mean_frequency_K": 1008, "widest_gap_cm-1": 343, "branch_groups": [{"branches": 60, "range_cm-1": [0, 370], "kinetic_energy_percent": {"O": 69, "Zr": 19, "S": 12}}, {"branches": 16, "range_cm-1": [413, 477], "kinetic_energy_percent": {"O": 98}}, {"branches": 24, "range_cm-1": [576, 650], "kinetic_energy_percent": {"O": 70, "S": 28}}, {"branches": 24, "range_cm-1": [993, 1128], "kinetic_energy_percent": {"O": 72, "S": 28}}, {"branches": 4, "range_cm-1": [1160, 1286], "kinetic_energy_percent": {"O": 63, "S": 37}}, {"branches": 4, "range_cm-1": [1302, 1359], "kinetic_energy_percent": {"O": 58, "S": 42}}], "zero_point_energy_meV_per_atom": 97.7, "vibrational_free_energy_meV_per_atom": {"50 K": 98, "100 K": 96, "200 K": 88, "298 K": 75, "600 K": 3, "1000 K": -143}, "vibrational_entropy_J_per_K_mol_atoms": {"50 K": 1.2, "100 K": 4.2, "200 K": 10.6, "298 K": 16.2, "600 K": 29.1, "1000 K": 40.5}, "isochoric_heat_capacity_J_per_K_mol_atoms": {"50 K": 2.5, "100 K": 6.5, "200 K": 12.1, "298 K": 15.6, "600 K": 21.1, "1000 K": 23.3}, "isochoric_specific_heat_at_298_K_J_per_g_K": 0.607, "mean_on_site_force_constant_N_per_m": {"Zr": 344, "S": 1242, "O": 381}, "rms_displacement_along_one_axis_at_298_K_Å": {"Zr": 0.07, "S": 0.073, "O": 0.115}, "rms_displacement_along_one_axis_at_0_K_Å": {"Zr": 0.034, "S": 0.039, "O": 0.063}, "rms_displacement_by_axis_at_298_K_Å": {"Zr": {"a": 0.068, "b": 0.07, "c": 0.071}, "S": {"a": 0.068, "b": 0.073, "c": 0.078}, "O": {"a": 0.111, "b": 0.115, "c": 0.12}}}, "measured": ["Measured: heat capacity 172 J/(mol K) (298 K).", "Measured: heat capacity 41 cal/(mol K), or 15.6 J/(K·mol of atoms) (single crystal, 298.15 K).", "Measured: standard entropy 133.05 J/(mol K) (298.15 K)."], "ground_state": {"method": "r²SCAN", "program": "dft", "energy_above_hull_meV_per_atom": 0, "magnetic_order": "none"}, "notes_on_the_results": {"notes": ["The zone's boundary is listed only where a wave doubles the cell. The softest mode there has 54% of its kinetic energy on O, 28% on Zr and 18% on S, and moves the atoms mostly along b. O moves furthest."]}, "run_times": {"this_property": ["r²SCAN single point (44 atoms, 32 k-points): 45 s on 4 vCPUs (AMD EPYC).", "r²SCAN single point, 169 runs: from 13 s (44 atoms, 32 k-points) to 77 s (88 atoms, 16 k-points) on 16 vCPUs, summing to 99 min.", "r²SCAN DFPT permittivity and Born charges with their ground state (44 atoms, 24 k-points, further k-points of its own for the field's response): 27 s on 16 vCPUs (AMD EPYC).", "phonopy, phonon spectrum and thermal properties from given force constants (44 atoms): 11 s on 4 vCPUs (AMD EPYC).", "phonopy, phonon density of states from given force constants (44 atoms): 4 s on 4 vCPUs (AMD EPYC).", "phonopy, phonon dispersion from given force constants (44 atoms): 3 s on 4 vCPUs (AMD EPYC).", "Together these used 27 vCPU-hours."]}}